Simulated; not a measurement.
{"formula": "Li2SrCaBi2", "space_group": "P-3m1", "property": "refractive index and optical absorption", "method": {"name": "r²SCAN with spin–orbit coupling, by independent particles, with the shift that would give HSE06's gap without the coupling, and without excitons, local fields or phonons", "program": "dft", "known_error": "In our tests it missed 15 measured gaps of compounds of Tl, Pb or Bi by 0.4 eV on average, mostly too low, and eight refractive indices were 4% too high."}, "notes": ["Each transition is smeared by 0.1 eV, which limits how well an onset is placed.", "The remaining notes are on the crystal's structure and ground state.", "Without spin–orbit coupling, the gap in r²SCAN+rVV10 of a compound of Pb, Bi or Po can be far wider than the real one, as it is in PbTe and Bi₂Te₃.", "With spin–orbit coupling a gap in r²SCAN+rVV10 is usually too narrow, so it needn't be nearer the real one than the gap without."], "structure": {"cell": {"a": 4.838, "c": 8.058}, "sites": [["Li", "2d", "1/3", "2/3", 0.3076], ["Sr", "1a", 0, 0, 0], ["Ca", "1b", 0, 0, 0.5], ["Bi", "2d", "1/3", "2/3", 0.7346]], "relaxed_in": "r²SCAN+rVV10", "starting_structure": "a calculated one from the Alexandria database"}, "values": {"refractive_index_at_long_wavelengths": 3.38, "electronic_permittivity": 11.4, "refractive_index_at_589_nm": 4.07, "refractive_index_at_589_nm_by_polarisation": {"across c": 3.95, "along c": 4.31}, "birefringence_at_long_wavelengths": 0.2, "birefringence_at_589_nm": 0.364, "abbe_number": null, "onset_of_direct_absorption_at_1_per_μm_eV": 0.88, "onset_above_band_gap_eV": 0.6, "onset_of_direct_absorption_at_10_per_μm_eV": 1.6, "direct_absorption_at_589_nm_per_μm": 20, "efficiency_of_an_ideal_solar_cell_0.5_μm_thick_by_direct_absorption_percent": 2.9}, "ground_state": {"method": "r²SCAN+rVV10", "program": "dft", "energy_above_hull_meV_per_atom": 12, "magnetic_order": "none"}, "notes_on_the_results": {"notes": ["No transition is moved, since without the coupling the least direct gap is already 1.21 eV, as in HSE06. The coupling narrows r²SCAN's least direct gap by 0.50 eV, to 0.70 eV. It narrows r²SCAN's band gap by 0.50 eV, and the same change turns the 0.77 eV in HSE06 into 0.27 eV.", "Some polarisation reaches 1 per μm at 0.75 eV, and at 1.04 eV all of them do, a spread of 0.29 eV. By axis, it is first reached at 1.04 eV across c and 0.75 eV along c.", "Up to 8 eV, the mean ε₂, smoothed by 0.1 eV, has a peak of 17 at 2.6 eV.", "Light of 589 nm lies above the direct gap, so the index there is the real part of a complex one, which we haven't tested and which can change fast with the wavelength. The mean index doesn't rise from 656 nm to 486, where it is 3.93 and 3.90, so it has no Abbe number.", "Sunlight (AM1.5G) offers 69.0 mA/cm² above the band gap of 0.27 eV, of which a film 500 nm thick on a mirror, with no reflection at its front, absorbs 54.0 by direct transitions. With only the radiative loss of a perfect absorber with that gap, a film's efficiency would be 2.9%.", "Without the coupling, by the same functional and shift, absorption would reach 1 per μm at 1.28 eV, which is 0.51 eV above its band gap of 0.77 eV; the spread between polarisations would be 0.40 eV; at 589 nm the absorption would be 15 per μm and the index 4.22; a film's efficiency would be 16.2%."]}, "run_times": {"this_property": ["r²SCAN single point, 2 runs (6 atoms): 6 s (75 k-points) and 10 s (288 k-points) on 4 vCPUs (Intel Xeon).", "r²SCAN single point with band energies, 2 runs (6 atoms, 196 k-points): 11 s (bands at 125 k-points) and 11 s (bands at 26 k-points) on 4 vCPUs (Intel Xeon).", "HSE06 single point (6 atoms, 144 k-points): 12 s on 16 vCPUs (Intel Xeon).", "r²SCAN+SOC single point with band energies (6 atoms, 144 k-points, with a search for the band edges over many further k-points): 7 s on 16 vCPUs (Intel Xeon).", "r²SCAN+SOC ground state and band symmetries (6 atoms, 144 k-points): 25 s on 16 vCPUs (Intel Xeon).", "r²SCAN+SOC single point with independent-particle optics (6 atoms, 196 k-points, 12,544-point k-mesh for the optics, 136 bands): 8.7 min on 16 vCPUs (Intel Xeon).", "r²SCAN single point with independent-particle optics (6 atoms, 196 k-points, 12,544-point k-mesh for the optics, 68 bands): 41 s on 16 vCPUs (Intel Xeon).", "r²SCAN single point with independent-particle optics (6 atoms, 243 k-points, 68 bands, k·p interpolation between the k-points): 53 s on 4 vCPUs (Intel Xeon).", "Together these used 2.8 vCPU-hours."]}}